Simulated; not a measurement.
{"formula": "Sc2Fe2Al", "space_group": "Immm", "property": "magnetic moments under pressure", "method": {"name": "r²SCAN, from cells of slightly less and more volume with the shape and atoms relaxed, at 0 K", "program": "dft", "known_error": "In our tests of r²SCAN on three strongly magnetic metals, the net moment's fall with pressure was within 12% of the measured one in two of them, but three times too small in YFe₂, and in 29 crystals whose d ln m/d ln V was 1 or more, another meta-GGA found no magnetic order in half, and typically differed by a factor of two in the rest."}, "notes": ["The remaining notes are on the crystal's structure and ground state.", "r²SCAN puts the magnetic metals Cr, Fe and Co too low in energy beside many of their compounds, so one that has been made can seem unstable, most of all where that element is among its competing phases.", "r²SCAN can give a metal moments that are too large, or that the real one lacks, and can choose the wrong order."], "structure": {"cell": {"a": 4.187, "b": 5.133, "c": 7.882}, "sites": [["Sc", "4i", 0, 0, 0.3047], ["Fe", "4g", 0, 0.2666, 0], ["Al", "2b", 0, 0.5, 0.5]], "relaxed_in": "r²SCAN", "starting_structure": "a calculated one from the Alexandria database"}, "values": {"log_moment_slope_with_log_volume": 1.41, "hydrostatic_bulk_modulus_GPa": 83.7}, "ground_state": {"method": "r²SCAN", "program": "dft", "energy_above_hull_meV_per_atom": 133, "magnetic_order": "antiferromagnetic"}, "notes_on_the_results": {"notes": ["With 2% less and more volume (steps of 0.02 in ln V), and the shape and atoms relaxed, in the same magnetic order, the pressure changes by +1.75 and −1.60 GPa, which is a bulk modulus of 83.7 GPa. Each 1% of volume changes a by 0.26%, b by 0.26% and c by 0.49%.", "The integral of the spin density's size, which is 1.15 μB per atom, changes by −2.83% when squeezed and by +2.80% when stretched, so d ln m/d ln V is 1.41."]}, "run_times": {"this_property": ["r²SCAN relaxation in a fixed cell, 6 runs (10 atoms, 540 k-points, spin-polarised): from 20 s (3 steps) to 60 s (4 steps) on 16 vCPUs (Intel Xeon), summing to 2.9 min."]}}